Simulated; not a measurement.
{"formula": "Sr2Sn(OH)8", "space_group": "P2_1/c", "property": "band gap under pressure", "method": {"name": "r²SCAN+rVV10, from cells of slightly less and more volume with the shape and atoms relaxed, at 0 K", "program": "dft", "known_error": "In our tests of r²SCAN on nine mostly stiff crystals without moments, the gap's dE/d ln V was on average 1.0 eV from the measured one and its dE/dP 7 meV per GPa, though a soft crystal's error per GPa can be many times that."}, "notes": ["The slopes leave out spin–orbit coupling, which can change them.", "The remaining notes are on the crystal's structure and ground state.", "The gap in r²SCAN+rVV10 is typically 20 to 30% too narrow, by our tests."], "caution": "The crystal's structure or ground state is in some doubt; see the notes after the results.", "structure": {"cell": {"a": 6.816, "b": 10.601, "c": 5.824, "beta": 115.85}, "sites": [["Sr", "4e", 0.2915, 0.1187, 0.6463], ["Sn", "2a", 0, 0, 0], ["O", "4e", 0.0901, 0.1775, 0.9252], ["O", "4e", 0.1021, 0.5726, 0.2418], ["O", "4e", 0.3058, 0.5203, 0.7881], ["O", "4e", 0.4356, 0.7347, 0.4409], ["H", "4e", 0.0417, 0.7237, 0.6792], ["H", "4e", 0.2221, 0.6327, 0.3383], ["H", "4e", 0.3267, 0.6082, 0.8518], ["H", "4e", 0.5738, 0.2098, 0.2237]], "relaxed_in": "r²SCAN+rVV10", "starting_structure": "a calculated one from the Materials Project"}, "values": {"gap_slope_with_pressure_meV_per_GPa": 75.4, "gap_slope_with_log_volume_eV": -4.28, "least_direct_gap_slope_with_log_volume_eV": -4.0, "hydrostatic_bulk_modulus_GPa": 56.8}, "ground_state": {"method": "r²SCAN+rVV10", "program": "dft", "energy_above_hull_meV_per_atom": 38, "band_gap_eV": 4.55, "band_gap_with_spin_orbit_eV": 4.55, "magnetic_order": "none"}, "notes_on_the_results": {"notes": ["With 2% less and more volume (steps of 0.02 in ln V), and the shape and atoms relaxed, the pressure changes by +1.18 and −1.10 GPa, which is a bulk modulus of 56.8 GPa. Each 1% of volume changes a by 0.14%, b by 0.49% and c by 0.47%, and the angles too.", "The r²SCAN+rVV10 gap changes by +86 meV when squeezed and by −85 meV when stretched, so dE/d ln V is −4.28 eV and dE/dP is 75.4 meV per GPa.", "The least direct gap changes by +79 meV when squeezed and by −81 meV when stretched, so its dE/d ln V is −4.00 eV and its dE/dP is 70.3 meV per GPa.", "The remaining notes are on the crystal's structure and ground state.", "The crystal's relaxation moved far from the starting structure.", "The crystal lies 38 meV per atom above another structure of this formula, a measured one (COD 1522227) in space group P2_1/c too but with its atoms arranged differently."]}, "run_times": {"this_property": ["r²SCAN+rVV10 relaxation in a fixed cell, 9 runs (38 atoms, 108 k-points): from 16 s (2 steps) to 42 s (6 steps) on 16 vCPUs (AMD EPYC), summing to 4.5 min.", "r²SCAN+rVV10 single point with band energies, 3 runs (38 atoms, 32 k-points, bands at 49 k-points): 11 to 15 s each on 16 vCPUs (AMD EPYC), summing to 39 s.", "Together these used 83 vCPU-minutes."]}}